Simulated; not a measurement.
{"formula": "SiO2", "space_group": "C222_1", "property": "spontaneous polarisation and its reversal", "method": {"name": "the symmetry of the structure as r²SCAN relaxed it, within 0.03 Å", "program": "dft", "known_error": "A shallow polar well can be lost in this method, as that of SbSI, a real ferroelectric, was in our tests."}, "notes": ["The remaining notes are on the crystal's structure and ground state.", "The gap in r²SCAN is typically 20 to 30% too narrow, by our tests."], "caution": "The crystal's structure or ground state is in some doubt; see the notes after the results.", "values": {"spontaneous_polarisation_μC_per_cm2": 0}, "structure": {"cell": {"a": 4.933, "b": 8.82, "c": 8.209}, "sites": [["Si", "8c", 0.0906, 0.1639, 0.4372], ["O", "4a", 0.809, 0, 0], ["O", "4b", 0, 0.1542, 0.25], ["O", "8c", 0.161, 0.2181, 0.9515]], "relaxed_in": "r²SCAN", "starting_structure": "a calculated one from the Materials Project"}, "ground_state": {"method": "r²SCAN", "program": "dft", "energy_above_hull_meV_per_atom": 9, "magnetic_order": "none"}, "notes_on_the_results": {"notes": ["The polar starting structure relaxes into one that isn't polar, and so has nothing to reverse.", "The remaining notes are on the crystal's structure and ground state.", "The crystal's relaxation began in space group P2_1 with 12 atoms in the primitive cell, and ended within 0.03 Å of the higher symmetry of space group C222_1.", "The crystal lies 9 meV per atom above another structure of this formula, a measured one (COD 9005017) in space group P3_221."]}}